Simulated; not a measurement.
{"formula": "Sr2ZnMoO6", "space_group": "I4/m", "property": "quasiparticle band gap", "method": {"name": "G₀W₀ from r²SCAN with the DFT code's correction for the incomplete basis and the self-energy's off-diagonal terms, without phonons or spin–orbit coupling, but for the values that name the coupling", "program": "The DFT code, with the basis correction and the off-diagonal terms from", "known_error": "In our tests on 8 compounds of Zn, G₀W₀ from r²SCAN with the basis correction and the self-energy's diagonal alone missed 4 measured band gaps by 0.3 eV on average (by 11% in the median) and by 0.6 at worst, and was too wide in 3 and too narrow in 1. It lay from 0.13 eV below to 1.20 eV above the 4 measured optical gaps, which excitons can lower, and differed from them by 18% in the median. Spin–orbit coupling was included in those tests. This record also has the off-diagonal terms, which usually narrow the gaps of Zn's oxides. With them and with spin–orbit coupling, in 3 compounds of Zn, G₀W₀ from r²SCAN missed 3 measured band gaps by 0.2 eV on average (by 9% in the median) and by 0.3 at worst, and was too wide in 2 and too narrow in 1."}, "notes": ["For the gap with spin–orbit coupling, each band edge is moved as the coupling moves it in r²SCAN.", "Excitons absorb light below this gap: by some tens of meV in a covalent semiconductor, by up to several tenths of an eV in an oxide, and by 1 to 4 eV where molecular ions or separate groups, such as NO₂⁻ or VO₄³⁻, hold them.", "Coordinates of k are in the reciprocal axes of the conventional cell."], "caution": "Some of these results are doubtful; see the notes after them.", "structure": {"cell": {"a": 5.562, "c": 8.019}, "sites": [["Sr", "4d", 0, 0.5, 0.25], ["Zn", "2a", 0, 0, 0], ["Mo", "2b", 0, 0, 0.5], ["O", "4e", 0, 0, 0.2607], ["O", "8h", 0.2189, 0.302, 0]], "relaxed_in": "r²SCAN", "starting_structure": "a measured one from the Crystallography Open Database"}, "values": {"band_gap_eV": 3.97, "gap_type": "direct, or nearly so", "valence_top_at": "zone-boundary point k = (0.5, 0.5, 0)", "conduction_bottom_at": "zone-boundary point k = (0.5, 0.5, 0)", "least_direct_gap_eV": 3.97, "numerical_error_eV": 0.25, "quasiparticle_weight_at_valence_top": 0.74, "quasiparticle_weight_at_conduction_bottom": 0.77, "gap_between_the_same_states_in_r²SCAN_eV": 2.8, "gap_between_the_same_states_with_bare_exchange_eV": 13.0, "band_gap_with_spin_orbit_eV": 3.96, "gap_type_with_spin_orbit": "indirect, but nearly direct", "valence_top_with_spin_orbit_at": "Γ", "least_direct_gap_with_spin_orbit_eV": 3.97}, "measured": ["Measured: band gap 2.7 eV (powder, diffuse reflectance)."], "ground_state": {"method": "r²SCAN", "program": "dft", "energy_above_hull_meV_per_atom": 3, "band_gap_eV": 2.51, "magnetic_order": "none"}, "notes_on_the_results": {"notes": ["Other k-points, in another valley or along a flat band, lie so near an edge in energy that whether the gap is direct is too close to tell. Taken at face value, the valence band is about as high at Γ as at the zone-boundary point k = (0.5, 0.5, 0).", "In r²SCAN the valence-band top is at the zone-boundary point k = (0.5, 0, 0.5), where G₀W₀'s band is too near its own top to tell which is higher.", "In r²SCAN, G₀W₀'s two edge states lie 0.29 eV farther apart than r²SCAN's own band edges.", "On 64 k-points, with the screening and the empty bands cut off at 100 eV, G₀W₀'s gap is an unconverged 3.95 eV between the two states that form the edges with the basis correction, but before the bands mix. Extrapolating the mesh, from 16 and 64 points, changes that by 0.00 eV. The DFT code's own correction for the incomplete basis, taken from two further runs on that finer mesh, one without it and one with it and with the program's own choice of bands and screening cutoff, changes it by +0.01 eV. The self-energy's off-diagonal terms, which let the bands mix, are from one more run on that mesh, and change the gap by +0.01 eV. The numerical error is about ±0.25 eV, mostly from the basis. The basis's share of that error isn't measured for this crystal, but is taken as 40% of the correction, and at least 0.25 eV. That of the mixing isn't estimated, and is left out.", "Where r²SCAN mixes Zn's filled 3d levels into the valence top, the off-diagonal terms can undo part of that and raise the top, though no second code has checked by how much.", "The weights Z, the gaps between the same states and any remark on the bands' order are for the states before they mix.", "The compact d levels of Zn converge very slowly with the basis in GW, so where they form a band edge, the gap rests on the DFT code's correction for that basis, and may be off by a few tenths of an eV. Its accuracy isn't established for Zn, where the error may be larger.", "Spin–orbit coupling changes r²SCAN's gap by under 0.02 eV.", "The quasiparticle equation is linearised, but for the off-diagonal terms' effect, which is the difference between its roots with and without them. The weights Z are from the runs without the basis correction.", "The DFT code gives the quasiparticle levels and their correction for the basis, and our own scripts extrapolate them in k-points and interpolate them onto a denser mesh of k-points."]}, "run_times": {"this_property": ["G₀W₀@r²SCAN quasiparticle energies with their ground state, 2 runs (10 atoms, 323 bands, 100 eV screening cutoff): 9 s (16 k-points) and 25 s (4×4×4 k-mesh) on 4 vCPUs (Intel Xeon).", "r²SCAN single point with band energies (10 atoms, 4×4×4 k-mesh, bands at 7 k-points): 8 s on 4 vCPUs (Intel Xeon).", "G₀W₀@r²SCAN quasiparticle energies without the basis correction, with their ground state (10 atoms, 4×4×4 k-mesh, 323 bands, 100 eV screening cutoff): 72 s on 4 vCPUs (Intel Xeon).", "G₀W₀@r²SCAN quasiparticle energies with the basis correction, with their ground state (10 atoms, 4×4×4 k-mesh, 226 bands, 100 eV screening cutoff): 79 s on 4 vCPUs (Intel Xeon).", "G₀W₀@r²SCAN quasiparticle energies with the basis correction and off-diagonal terms, with their ground state (10 atoms, 4×4×4 k-mesh, 226 bands, 100 eV screening cutoff): 69 s on 4 vCPUs (Intel Xeon).", "r²SCAN+SOC single point with band energies (10 atoms, 4×4×4 k-mesh, with a search for the band edges over many further k-points): 4 s on 16 vCPUs (AMD EPYC).", "Together these used 19 vCPU-minutes."]}}